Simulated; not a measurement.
{"formula": "Ca3PtSi3", "space_group": "C2/m", "property": "surface energy and work function", "of": {"face": "(0 1 0)", "termination": "Ca3PtSi3, with Ca3PtSi3 at 2.18 Å beneath it as cut"}, "method": {"name": "r²SCAN on a slab", "program": "dft", "known_error": "In our r²SCAN tests, work functions were 0.2 eV too low on average and up to 0.7 (37 faces of 16 crystals), and five elements' mean surface energies within 21% of measurement; compounds' are untested."}, "notes": ["The surface stress is rough: in our test on one face of a metal, it went from 0.8 to 1.9 N/m with the mesh and the thickness.", "The cut breaks 23.2 Ca–Si (3.02 to 3.29 Å), 7.3 Ca–Ca (3.69 to 3.78 Å), 5.8 Ca–Pt (3.14 to 3.16 Å) and 2.9 Pt–Si (2.49 Å) bonds per nm², for the two new faces together.", "The slab is bare and stoichiometric. A learned potential (PET-OMat) chose its cut and starting positions, from which r²SCAN relaxed it. A reconstruction may have been missed, and no other thickness was tried.", "The values leave out spin–orbit coupling."], "structure": {"cell": {"a": 10.578, "b": 4.366, "c": 13.96, "beta": 111.01}, "sites": [["Ca", "4i", 0.0321, 0, 0.379], ["Ca", "4i", 0.103, 0, 0.9221], ["Ca", "4i", 0.248, 0, 0.2306], ["Pt", "4i", 0.2477, 0, 0.6042], ["Si", "4i", 0.3624, 0, 0.4624], ["Si", "4i", 0.3979, 0, 0.9237], ["Si", "4i", 0.4524, 0, 0.7682]], "relaxed_in": "r²SCAN", "starting_structure": "a calculated one from the Alexandria database", "slab": {"atoms": 70, "thickness_A": 10.9, "surface_cell": {"a": 10.58, "b": 13.96, "gamma": 111.0}}}, "values": {"surface_energy_J_per_m2": 1.18, "work_function_eV": 3.51, "tensile_surface_stress_averaged_over_directions_N_per_m": 0.9, "outer_atoms_move_out_from_slab_middle_A": {"Ca": 0.08, "Pt": -0.32, "Si": {"least": -0.11, "greatest": 0.04}}}, "ground_state": {"method": "r²SCAN", "program": "dft", "energy_above_hull_meV_per_atom": 19, "magnetic_order": "none"}, "run_times": {"this_property": ["The learned potential PET-OMat, first guess at the structure, which DFT may not use (14 atoms): 8 s on 4 vCPUs (AMD EPYC).", "The learned potential PET-OMat, screening and relaxations of candidate slabs, 3 runs (at most 112 atoms): from 29 s (1 face) to 7.2 min (15 faces) on 16 vCPUs (AMD EPYC), summing to 8.4 min.", "r²SCAN relaxation in a fixed cell, 3 runs (cell with vacuum): from 28 s (14 atoms, 81 k-points, 6 steps) to 2.5 min (70 atoms, 12 k-points, 7 steps) on 16 vCPUs (Intel Xeon), summing to 3.8 min.", "r²SCAN single point, 6 runs: from 24 s (14 atoms, 169 k-points, cell with vacuum) to 2.2 min (70 atoms, 24 k-points, cell with vacuum) on 16 vCPUs (Intel Xeon), summing to 6.6 min.", "Together these used 5.0 vCPU-hours.", "These runs were for 3 cuts of its faces together."]}}